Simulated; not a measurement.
{"material": "amorphous In₂Zn₂O₅ on GaN", "family": "amorphous insulators on GaN and silicon carbide", "design": {"channel": "GaN", "host": "Zn", "guest": "In", "share": 0.5, "nitrogen": 0}, "what": "one periodic stack of amorphous In₂Zn₂O₅ and GaN(0001), with two interfaces", "formula": "Ga120In30Zn30H18N120O84", "method": "Quenched from the melt with the learned potential PET-MAD, and partly relaxed in r²SCAN with the channel's inner planes held. The barriers use this stack's line-up, HSE06 edges for the channel, and dielectric-dependent PBE0 edges for the vibrating glass. The channel is two mirrored halves, whose backs are capped with hydrogen and face each other across a gap.", "check_against_measurements": {"summary": "Barriers for holes were compared with 18 photoemission values from three groups, mostly of simple oxides on GaN. A change of insulator within one group's values was 0.63 eV off, against 1.03 eV for predicting no change, but among the metal oxides alone it was hardly better than predicting no change. Barriers for electrons failed the same check (1.6 eV off, no better than no change), and oxynitrides, the interface's own dipole and the other properties are unchecked.", "properties": {"barrier for holes": {"bar": "missed, with an error in a change of 0.63 eV, where 0.5 was allowed and predicting no change gives 1.03", "least_change_taken_as_resolved": "0.65 eV"}}, "failed": {"barrier for electrons": "an error in a change of 1.63 eV, against a bar of 0.50 and 1.60 for predicting no change"}}, "known_limit": "Against 12 measured cases on GaN and SiC, ten of this method's conduction edges were within about 0.8 eV, as often high as low. MgO's was about 3 eV too low, and that of an oxide of Al and Ti 1.5 eV too high. So a change in the barrier for electrons between insulators was no better than predicting none.", "caveats": ["By our own rule, a cell is partly crystallised if its cations' strongest Bragg peak is over half a perfect crystal's. Glassy ones have 0.15 to 0.4 of it, and some lie between.", "The hybrid's gaps of these glasses can miss those of real films by about 2 eV either way. Silica's is 9.9 eV against a measured 8.9 (Afanas'ev and Stesmans, 2000), and MgO's barriers on GaN are 2.3 eV for holes and 0.1 for electrons, against a measured 1.2 and 2.8 (Supardan and colleagues, 2019)."], "against_photoemission": "This very pair wasn't compared. In the check's ZnO on GaN, the barrier for holes is 0.71 eV below one group's measured value. This design may miss by another amount.", "quench_ps": 13.8, "partly_crystallised": false, "strongest_bragg_peak_of_the_cations": 0.259, "barriers_ev": {"electrons": -1.498, "holes": 0.783}, "r2scan_gap_at_one_k_point_ev": 1.414, "largest_force_left_ev_angstrom": 0.065, "structure_from_learned_potential": {"lattice_angstrom": [[9.567, 5.524, 0.0], [-9.567, 5.524, 0.0], [0.0, 0.0, 49.339]], "sites_fractional": [["Ga", 0.9987, 0.4958, 0.5684], ["Ga", 0.1649, 0.8289, 0.5682], ["Ga", 0.9992, 0.9954, 0.5695], ["Ga", 0.1633, 0.3274, 0.5689], ["Ga", 0.3329, 0.6635, 0.5688], ["Ga", 0.3318, 0.1642, 0.5694], ["Ga", 0.4989, 0.496, 0.5679], ["Ga", 0.6666, 0.8315, 0.5696], ["Ga", 0.5, 0.9944, 0.5686], ["Ga", 0.665, 0.3303, 0.5683], ["Ga", 0.8336, 0.6637, 0.5681], ["Ga", 0.8306, 0.1632, 0.569], ["N", 0.1657, 0.6623, 0.5556], ["N", 0.3334, 0.997, 0.5561], ["N", 0.1644, 0.1622, 0.5559], ["N", 0.33, 0.4952, 0.5558], ["N", 0.4998, 0.8285, 0.5557], ["N", 0.4978, 0.3291, 0.5555], ["N", 0.6667, 0.6652, 0.5558], ["N", 0.8332, 0.9975, 0.5562], ["N", 0.6648, 0.1624, 0.5555], ["N", 0.8334, 0.4973, 0.5554], ["N", 0.9994, 0.8308, 0.5555], ["N", 0.9977, 0.329, 0.5559], ["Ga", 0.1667, 0.6661, 0.5161], ["Ga", 0.3336, 1.0, 0.5164], ["Ga", 0.1664, 0.166, 0.5164], ["Ga", 0.3327, 0.4993, 0.5163], ["Ga", 0.5002, 0.8327, 0.5162], ["Ga", 0.4995, 0.3325, 0.5161], ["Ga", 0.6668, 0.6669, 0.5163], ["Ga", 0.8334, 0.9997, 0.5166], ["Ga", 0.6665, 0.166, 0.5162], ["Ga", 0.8334, 0.4997, 0.516], ["Ga", 1.0, 0.8334, 0.5161], ["Ga", 0.9997, 0.3326, 0.5163], ["N", 0.0, 0.5, 0.5031], ["N", 0.1667, 0.8333, 0.5031], ["N", 0.0, 0.0, 0.5031], ["N", 0.1667, 0.3333, 0.5031], ["N", 0.3333, 0.6667, 0.5031], ["N", 0.3333, 0.1667, 0.5031], ["N", 0.5, 0.5, 0.5031], ["N", 0.6667, 0.8333, 0.5031], ["N", 0.5, 0.0, 0.5031], ["N", 0.6667, 0.3333, 0.5031], ["N", 0.8333, 0.6667, 0.5031], ["N", 0.8333, 0.1667, 0.5031], ["Ga", 0.0, 0.5, 0.4634], ["Ga", 0.1667, 0.8333, 0.4634], ["Ga", 0.0, 0.0, 0.4634], ["Ga", 0.1667, 0.3333, 0.4634], ["Ga", 0.3333, 0.6667, 0.4634], ["Ga", 0.3333, 0.1667, 0.4634], ["Ga", 0.5, 0.5, 0.4634], ["Ga", 0.6667, 0.8333, 0.4634], ["Ga", 0.5, 0.0, 0.4634], ["Ga", 0.6667, 0.3333, 0.4634], ["Ga", 0.8333, 0.6667, 0.4634], ["Ga", 0.8333, 0.1667, 0.4634], ["N", 0.1667, 0.6667, 0.4504], ["N", 0.3333, 1.0, 0.4504], ["N", 0.1667, 0.1667, 0.4504], ["N", 0.3333, 0.5, 0.4504], ["N", 0.5, 0.8333, 0.4504], ["N", 0.5, 0.3333, 0.4504], ["N", 0.6667, 0.6667, 0.4504], ["N", 0.8333, 1.0, 0.4504], ["N", 0.6667, 0.1667, 0.4504], ["N", 0.8333, 0.5, 0.4504], ["N", 0.0, 0.8333, 0.4504], ["N", 1.0, 0.3333, 0.4504], ["Ga", 0.1667, 0.6667, 0.4108], ["Ga", 0.3333, 1.0, 0.4108], ["Ga", 0.1667, 0.1667, 0.4108], ["Ga", 0.3333, 0.5, 0.4108], ["Ga", 0.5, 0.8333, 0.4108], ["Ga", 0.5, 0.3333, 0.4108], ["Ga", 0.6667, 0.6667, 0.4108], ["Ga", 0.8333, 1.0, 0.4108], ["Ga", 0.6667, 0.1667, 0.4108], ["Ga", 0.8333, 0.5, 0.4108], ["Ga", 0.0, 0.8333, 0.4108], ["Ga", 1.0, 0.3333, 0.4108], ["N", 0.0, 0.5, 0.3978], ["N", 0.1667, 0.8333, 0.3978], ["N", 0.0, 0.0, 0.3978], ["N", 0.1667, 0.3333, 0.3978], ["N", 0.3333, 0.6667, 0.3978], ["N", 0.3333, 0.1667, 0.3978], ["N", 0.5, 0.5, 0.3978], ["N", 0.6667, 0.8333, 0.3978], ["N", 0.5, 0.0, 0.3978], ["N", 0.6667, 0.3333, 0.3978], ["N", 0.8333, 0.6667, 0.3978], ["N", 0.8333, 0.1667, 0.3978], ["Ga", 0.0, 0.5, 0.3581], ["Ga", 0.1667, 0.8333, 0.3581], ["Ga", 0.0, 0.0, 0.3581], ["Ga", 0.1667, 0.3333, 0.3581], ["Ga", 0.3333, 0.6667, 0.3581], ["Ga", 0.3333, 0.1667, 0.3581], ["Ga", 0.5, 0.5, 0.3581], ["Ga", 0.6667, 0.8333, 0.3581], ["Ga", 0.5, 0.0, 0.3581], ["Ga", 0.6667, 0.3333, 0.3581], ["Ga", 0.8333, 0.6667, 0.3581], ["Ga", 0.8333, 0.1667, 0.3581], ["N", 0.1667, 0.6667, 0.3451], ["N", 0.3333, 1.0, 0.3451], ["N", 0.1667, 0.1667, 0.3451], ["N", 0.3333, 0.5, 0.3451], ["N", 0.5, 0.8333, 0.3451], ["N", 0.5, 0.3333, 0.3451], ["N", 0.6667, 0.6667, 0.3451], ["N", 0.8333, 1.0, 0.3451], ["N", 0.6667, 0.1667, 0.3451], ["N", 0.8333, 0.5, 0.3451], ["N", 0.0, 0.8333, 0.3451], ["N", 1.0, 0.3333, 0.3451], ["H", 0.3333, 1.0, 0.3245], ["H", 0.1667, 0.1667, 0.3245], ["H", 0.3333, 0.5, 0.3245], ["H", 0.5, 0.8333, 0.3245], ["H", 0.6667, 0.6667, 0.3245], ["H", 0.6667, 0.1667, 0.3245], ["H", 0.8333, 0.5, 0.3245], ["H", 0.0, 0.8333, 0.3245], ["H", 1.0, 0.3333, 0.3245], ["Ga", 0.9998, 0.5015, 0.9989], ["Ga", 0.1686, 0.8333, 0.0011], ["Ga", 0.0011, 0.9991, 0.9994], ["Ga", 0.1664, 0.3368, 0.0013], ["Ga", 0.3324, 0.6672, 0.9963], ["Ga", 0.3341, 0.168, 0.0013], ["Ga", 0.5024, 0.5035, 0.0017], ["Ga", 0.6686, 0.8353, 0.9988], ["Ga", 0.5016, 0.0015, 0.9995], ["Ga", 0.6674, 0.3342, 0.9985], ["Ga", 0.8331, 0.6664, 0.0017], ["Ga", 0.8374, 0.1689, 0.0001], ["N", 0.1675, 0.6657, 0.0125], ["N", 0.3355, 0.0014, 0.0132], ["N", 0.1658, 0.1675, 0.013], ["N", 0.3345, 0.5046, 0.013], ["N", 0.5003, 0.8333, 0.0115], ["N", 0.5022, 0.3345, 0.0132], ["N", 0.6681, 0.6711, 0.0136], ["N", 0.8344, 0.0005, 0.0125], ["N", 0.6685, 0.1674, 0.0124], ["N", 0.8332, 0.4988, 0.0131], ["N", 0.0019, 0.834, 0.0135], ["N", 0.9998, 0.3361, 0.0133], ["Ga", 0.1672, 0.6659, 0.052], ["Ga", 0.334, 0.0001, 0.0527], ["Ga", 0.1662, 0.1665, 0.0526], ["Ga", 0.3336, 0.5016, 0.0523], ["Ga", 0.4996, 0.8326, 0.0516], ["Ga", 0.501, 0.3336, 0.0526], ["Ga", 0.667, 0.6678, 0.0528], ["Ga", 0.8333, 0.9998, 0.0522], ["Ga", 0.6669, 0.1669, 0.0521], ["Ga", 0.8334, 0.4992, 0.0524], ["Ga", 0.0005, 0.8337, 0.0527], ["Ga", 0.9997, 0.3339, 0.0526], ["N", 0.0, 0.5, 0.0656], ["N", 0.1667, 0.8333, 0.0656], ["N", 0.0, 0.0, 0.0656], ["N", 0.1667, 0.3333, 0.0656], ["N", 0.3333, 0.6667, 0.0656], ["N", 0.3333, 0.1667, 0.0656], ["N", 0.5, 0.5, 0.0656], ["N", 0.6667, 0.8333, 0.0656], ["N", 0.5, 0.0, 0.0656], ["N", 0.6667, 0.3333, 0.0656], ["N", 0.8333, 0.6667, 0.0656], ["N", 0.8333, 0.1667, 0.0656], ["Ga", 0.0, 0.5, 0.1053], ["Ga", 0.1667, 0.8333, 0.1053], ["Ga", 0.0, 0.0, 0.1053], ["Ga", 0.1667, 0.3333, 0.1053], ["Ga", 0.3333, 0.6667, 0.1053], ["Ga", 0.3333, 0.1667, 0.1053], ["Ga", 0.5, 0.5, 0.1053], ["Ga", 0.6667, 0.8333, 0.1053], ["Ga", 0.5, 0.0, 0.1053], ["Ga", 0.6667, 0.3333, 0.1053], ["Ga", 0.8333, 0.6667, 0.1053], ["Ga", 0.8333, 0.1667, 0.1053], ["N", 0.1667, 0.6667, 0.1183], ["N", 0.3333, 1.0, 0.1183], ["N", 0.1667, 0.1667, 0.1183], ["N", 0.3333, 0.5, 0.1183], ["N", 0.5, 0.8333, 0.1183], ["N", 0.5, 0.3333, 0.1183], ["N", 0.6667, 0.6667, 0.1183], ["N", 0.8333, 1.0, 0.1183], ["N", 0.6667, 0.1667, 0.1183], ["N", 0.8333, 0.5, 0.1183], ["N", 0.0, 0.8333, 0.1183], ["N", 1.0, 0.3333, 0.1183], ["Ga", 0.1667, 0.6667, 0.1579], ["Ga", 0.3333, 1.0, 0.1579], ["Ga", 0.1667, 0.1667, 0.1579], ["Ga", 0.3333, 0.5, 0.1579], ["Ga", 0.5, 0.8333, 0.1579], ["Ga", 0.5, 0.3333, 0.1579], ["Ga", 0.6667, 0.6667, 0.1579], ["Ga", 0.8333, 1.0, 0.1579], ["Ga", 0.6667, 0.1667, 0.1579], ["Ga", 0.8333, 0.5, 0.1579], ["Ga", 0.0, 0.8333, 0.1579], ["Ga", 1.0, 0.3333, 0.1579], ["N", 0.0, 0.5, 0.1709], ["N", 0.1667, 0.8333, 0.1709], ["N", 0.0, 0.0, 0.1709], ["N", 0.1667, 0.3333, 0.1709], ["N", 0.3333, 0.6667, 0.1709], ["N", 0.3333, 0.1667, 0.1709], ["N", 0.5, 0.5, 0.1709], ["N", 0.6667, 0.8333, 0.1709], ["N", 0.5, 0.0, 0.1709], ["N", 0.6667, 0.3333, 0.1709], ["N", 0.8333, 0.6667, 0.1709], ["N", 0.8333, 0.1667, 0.1709], ["Ga", 0.0, 0.5, 0.2106], ["Ga", 0.1667, 0.8333, 0.2106], ["Ga", 0.0, 0.0, 0.2106], ["Ga", 0.1667, 0.3333, 0.2106], ["Ga", 0.3333, 0.6667, 0.2106], ["Ga", 0.3333, 0.1667, 0.2106], ["Ga", 0.5, 0.5, 0.2106], ["Ga", 0.6667, 0.8333, 0.2106], ["Ga", 0.5, 0.0, 0.2106], ["Ga", 0.6667, 0.3333, 0.2106], ["Ga", 0.8333, 0.6667, 0.2106], ["Ga", 0.8333, 0.1667, 0.2106], ["N", 0.1667, 0.6667, 0.2235], ["N", 0.3333, 1.0, 0.2235], ["N", 0.1667, 0.1667, 0.2235], ["N", 0.3333, 0.5, 0.2235], ["N", 0.5, 0.8333, 0.2235], ["N", 0.5, 0.3333, 0.2235], ["N", 0.6667, 0.6667, 0.2235], ["N", 0.8333, 1.0, 0.2235], ["N", 0.6667, 0.1667, 0.2235], ["N", 0.8333, 0.5, 0.2235], ["N", 0.0, 0.8333, 0.2235], ["N", 1.0, 0.3333, 0.2235], ["H", 0.3333, 1.0, 0.2442], ["H", 0.1667, 0.1667, 0.2442], ["H", 0.3333, 0.5, 0.2442], ["H", 0.5, 0.8333, 0.2442], ["H", 0.6667, 0.6667, 0.2442], ["H", 0.6667, 0.1667, 0.2442], ["H", 0.8333, 0.5, 0.2442], ["H", 0.0, 0.8333, 0.2442], ["H", 1.0, 0.3333, 0.2442], ["O", 0.8853, 0.1421, 0.7512], ["In", 0.1634, 0.6527, 0.6303], ["Zn", 0.8791, 0.7369, 0.8946], ["Zn", 0.8297, 0.9936, 0.6263], ["O", 0.6712, 0.4996, 0.6541], ["O", 0.5384, 0.6234, 0.8051], ["Zn", 0.6585, 0.6597, 0.9457], ["In", 0.309, 0.5626, 0.8969], ["In", 0.3385, 0.4931, 0.6279], ["O", 0.1723, 0.4835, 0.6525], ["O", 0.8941, 0.4086, 0.7625], ["O", 0.4201, 0.1613, 0.8157], ["O", 0.4992, 0.4988, 0.6049], ["Zn", 0.6862, 0.1725, 0.9451], ["In", 0.5567, 0.2961, 0.7867], ["Zn", 0.4252, 0.5199, 0.8366], ["In", 0.9679, 0.6036, 0.7378], ["O", 0.1706, 0.8389, 0.9634], ["O", 0.5082, 0.682, 0.9098], ["In", 0.5047, 0.8381, 0.9357], ["Zn", 0.7093, 0.5323, 0.8443], ["O", 0.9989, 0.4879, 0.6066], ["In", 0.9888, 0.3156, 0.6327], ["O", 0.8211, 0.7899, 0.6565], ["O", 0.7306, 0.481, 0.807], ["O", 0.0429, 0.1864, 0.9167], ["O", 0.8256, 0.3362, 0.9131], ["O", 0.3457, 0.8579, 0.9142], ["In", 0.5622, 0.8196, 0.789], ["In", 0.3268, 0.0062, 0.9416], ["O", 0.1759, 0.3353, 0.7585], ["Zn", 0.723, 0.1435, 0.8858], ["Zn", 0.6606, 0.1663, 0.6232], ["In", 0.7077, 0.162, 0.7528], ["O", 0.7097, 0.5808, 0.9148], ["Zn", 0.9951, 0.8187, 0.948], ["In", 0.5668, 0.0749, 0.6859], ["O", 0.909, 0.2224, 0.869], ["O", 0.5059, 0.2581, 0.7002], ["O", 0.5221, 0.1727, 0.7528], ["O", 0.0003, 0.5035, 0.961], ["O", 0.997, 0.6954, 0.92], ["O", 0.5825, 0.9317, 0.7491], ["O", 0.967, 0.1327, 0.6519], ["In", 0.1528, 0.144, 0.6326], ["O", 0.0993, 0.0459, 0.797], ["O", 0.2027, 0.7939, 0.7563], ["In", 0.8571, 0.0072, 0.9367], ["O", 0.3201, 0.8238, 0.6523], ["O", 0.5037, 0.9849, 0.6063], ["O", 0.9991, 0.6645, 0.6523], ["Zn", 0.8974, 0.1332, 0.6911], ["Zn", 0.9485, 0.4226, 0.8821], ["In", 0.0975, 0.3445, 0.8438], ["In", 0.8243, 0.4865, 0.6293], ["O", 0.3333, 0.6624, 0.6065], ["O", 0.8363, 0.6605, 0.6057], ["Zn", 0.9491, 0.0798, 0.8813], ["O", 0.7816, 0.5148, 0.7093], ["Zn", 0.2722, 0.7535, 0.7943], ["In", 0.6661, 0.7975, 0.682], ["O", 0.6845, 0.0304, 0.9188], ["Zn", 0.5026, 0.8296, 0.6327], ["O", 0.8777, 0.9087, 0.9007], ["In", 0.8718, 0.3806, 0.805], ["O", 0.6715, 0.8363, 0.6076], ["O", 0.6776, 0.3285, 0.9613], ["O", 0.1725, 0.353, 0.9643], ["O", 0.3151, 0.1497, 0.6066], ["O", 0.8302, 0.3311, 0.6543], ["O", 0.328, 0.6873, 0.9592], ["Zn", 0.2168, 0.2498, 0.7268], ["O", 0.3332, 0.1713, 0.9637], ["Zn", 0.01, 0.9422, 0.7157], ["O", 0.3097, 0.3218, 0.6539], ["O", 0.5597, 0.0863, 0.8645], ["O", 0.0297, 0.4971, 0.7121], ["O", 0.3674, 0.4164, 0.7105], ["In", 0.824, 0.5018, 0.9377], ["O", 0.9793, 0.4778, 0.8432], ["O", 0.5064, 0.6646, 0.6517], ["O", 0.3028, 0.0835, 0.9044], ["O", 0.1811, 0.0616, 0.7351], ["In", 0.2498, 0.1676, 0.8268], ["O", 0.6724, 0.328, 0.605], ["O", 0.3593, 0.6703, 0.7714], ["O", 0.7539, 0.1874, 0.707], ["Zn", 0.4043, 0.0034, 0.8866], ["O", 0.1349, 0.783, 0.8114], ["Zn", 0.0197, 0.6717, 0.8386], ["O", 0.1562, 0.3178, 0.6067], ["In", 0.3364, 0.3435, 0.9473], ["O", 0.9915, 0.9821, 0.6074], ["In", 0.3613, 0.4841, 0.7768], ["In", 0.6649, 0.6557, 0.6275], ["In", 0.0156, 0.3421, 0.938], ["In", 0.0199, 0.1639, 0.7811], ["Zn", 0.7325, 0.882, 0.7393], ["In", 0.7186, 0.6403, 0.7829], ["Zn", 0.5444, 0.5211, 0.895], ["O", 0.6377, 0.6913, 0.718], ["Zn", 0.2332, 0.4123, 0.6841], ["Zn", 0.8497, 0.3872, 0.6931], ["O", 0.8241, 0.6612, 0.9647], ["O", 0.376, 0.9484, 0.7074], ["Zn", 0.1602, 0.6774, 0.9381], ["O", 0.8226, 0.1573, 0.6069], ["O", 0.3445, 0.3873, 0.9067], ["O", 0.6724, 0.835, 0.9601], ["O", 0.1694, 0.9785, 0.6532], ["In", 0.1034, 0.8838, 0.7771], ["O", 0.0775, 0.2687, 0.7046], ["O", 0.2758, 0.5267, 0.856], ["Zn", 0.3855, 0.852, 0.7422], ["O", 0.1599, 0.8185, 0.6055], ["Zn", 0.5333, 0.0698, 0.8259], ["O", 0.0215, 0.7798, 0.7058], ["O", 0.1138, 0.5118, 0.9089], ["O", 0.9119, 0.7196, 0.763], ["O", 0.1375, 0.1755, 0.8596], ["O", 0.5115, 0.1406, 0.6502], ["O", 0.8527, 0.1726, 0.9623], ["Zn", 0.0244, 0.3533, 0.7364], ["In", 0.5741, 0.4727, 0.7189], ["O", 0.8775, 0.6718, 0.8586], ["O", 0.5059, 0.5071, 0.9646], ["Zn", 0.997, 0.8237, 0.6292], ["Zn", 0.3761, 0.1146, 0.7262], ["O", 0.6794, 0.1984, 0.798], ["O", 0.5338, 0.4691, 0.8584], ["O", 0.4533, 0.8859, 0.8111], ["O", 0.6375, 0.9555, 0.6635], ["Zn", 0.8554, 0.6599, 0.6805], ["In", 0.1936, 0.8431, 0.6818], ["Zn", 0.2117, 0.189, 0.8973], ["O", 0.2802, 0.3611, 0.8134], ["In", 0.3342, 0.9914, 0.6261], ["O", 0.8497, 0.9527, 0.7069], ["O", 0.9778, 0.2687, 0.8099], ["O", 0.5408, 0.457, 0.7631], ["In", 0.4892, 0.3127, 0.6607], ["O", 0.5042, 0.0122, 0.9614], ["O", 0.7532, 0.8444, 0.777], ["O", 0.9917, 0.9774, 0.9623]]}, "structure_after_r2scan": {"lattice_angstrom": [[9.567, 5.524, 0.0], [-9.567, 5.524, 0.0], [0.0, 0.0, 49.339]], "sites_fractional": [["Ga", 0.9999, 0.4983, 0.5682], ["Ga", 0.1663, 0.8318, 0.568], ["Ga", 0.0007, 0.9984, 0.5693], ["Ga", 0.1652, 0.3311, 0.5692], ["Ga", 0.3344, 0.6654, 0.5691], ["Ga", 0.3329, 0.1664, 0.5693], ["Ga", 0.4988, 0.4982, 0.5685], ["Ga", 0.6681, 0.8344, 0.5691], ["Ga", 0.5009, 0.9972, 0.5686], ["Ga", 0.6658, 0.3328, 0.5685], ["Ga", 0.835, 0.6663, 0.5678], ["Ga", 0.8318, 0.166, 0.5689], ["N", 0.1674, 0.6649, 0.5558], ["N", 0.3345, 0.9995, 0.556], ["N", 0.1659, 0.1656, 0.5561], ["N", 0.3312, 0.4978, 0.556], ["N", 0.5006, 0.831, 0.5558], ["N", 0.499, 0.3321, 0.5557], ["N", 0.6672, 0.6669, 0.556], ["N", 0.8347, 0.0004, 0.5561], ["N", 0.6658, 0.1651, 0.5557], ["N", 0.8342, 0.4993, 0.5555], ["N", 0.0008, 0.8335, 0.5554], ["N", 0.9993, 0.3316, 0.556], ["Ga", 0.167, 0.6664, 0.5162], ["Ga", 0.3338, 0.0004, 0.5163], ["Ga", 0.1666, 0.1666, 0.5164], ["Ga", 0.3328, 0.4996, 0.5163], ["Ga", 0.5001, 0.833, 0.5162], ["Ga", 0.4997, 0.333, 0.5162], ["Ga", 0.6667, 0.6669, 0.5163], ["Ga", 0.8337, 0.0002, 0.5164], ["Ga", 0.6666, 0.1665, 0.5162], ["Ga", 0.8334, 0.4998, 0.516], ["Ga", 0.0002, 0.8338, 0.516], ["Ga", 0.0, 0.3329, 0.5163], ["N", 0.0, 0.5, 0.5031], ["N", 0.1667, 0.8333, 0.5031], ["N", 0.0, 0.0, 0.5031], ["N", 0.1667, 0.3333, 0.5031], ["N", 0.3333, 0.6667, 0.5031], ["N", 0.3333, 0.1667, 0.5031], ["N", 0.5, 0.5, 0.5031], ["N", 0.6667, 0.8333, 0.5031], ["N", 0.5, 0.0, 0.5031], ["N", 0.6667, 0.3333, 0.5031], ["N", 0.8333, 0.6667, 0.5031], ["N", 0.8333, 0.1667, 0.5031], ["Ga", 0.0, 0.5, 0.4634], ["Ga", 0.1667, 0.8333, 0.4634], ["Ga", 0.0, 0.0, 0.4634], ["Ga", 0.1667, 0.3333, 0.4634], ["Ga", 0.3333, 0.6667, 0.4634], ["Ga", 0.3333, 0.1667, 0.4634], ["Ga", 0.5, 0.5, 0.4634], ["Ga", 0.6667, 0.8333, 0.4634], ["Ga", 0.5, 0.0, 0.4634], ["Ga", 0.6667, 0.3333, 0.4634], ["Ga", 0.8333, 0.6667, 0.4634], ["Ga", 0.8333, 0.1667, 0.4634], ["N", 0.1667, 0.6667, 0.4504], ["N", 0.3333, 1.0, 0.4504], ["N", 0.1667, 0.1667, 0.4504], ["N", 0.3333, 0.5, 0.4504], ["N", 0.5, 0.8333, 0.4504], ["N", 0.5, 0.3333, 0.4504], ["N", 0.6667, 0.6667, 0.4504], ["N", 0.8333, 1.0, 0.4504], ["N", 0.6667, 0.1667, 0.4504], ["N", 0.8333, 0.5, 0.4504], ["N", 0.0, 0.8333, 0.4504], ["N", 1.0, 0.3333, 0.4504], ["Ga", 0.1667, 0.6667, 0.4108], ["Ga", 0.3333, 1.0, 0.4108], ["Ga", 0.1667, 0.1667, 0.4108], ["Ga", 0.3333, 0.5, 0.4108], ["Ga", 0.5, 0.8333, 0.4108], ["Ga", 0.5, 0.3333, 0.4108], ["Ga", 0.6667, 0.6667, 0.4108], ["Ga", 0.8333, 1.0, 0.4108], ["Ga", 0.6667, 0.1667, 0.4108], ["Ga", 0.8333, 0.5, 0.4108], ["Ga", 0.0, 0.8333, 0.4108], ["Ga", 1.0, 0.3333, 0.4108], ["N", 0.0, 0.5, 0.3978], ["N", 0.1667, 0.8333, 0.3978], ["N", 0.0, 0.0, 0.3978], ["N", 0.1667, 0.3333, 0.3978], ["N", 0.3333, 0.6667, 0.3978], ["N", 0.3333, 0.1667, 0.3978], ["N", 0.5, 0.5, 0.3978], ["N", 0.6667, 0.8333, 0.3978], ["N", 0.5, 0.0, 0.3978], ["N", 0.6667, 0.3333, 0.3978], ["N", 0.8333, 0.6667, 0.3978], ["N", 0.8333, 0.1667, 0.3978], ["Ga", 0.0, 0.5, 0.3581], ["Ga", 0.1667, 0.8333, 0.3581], ["Ga", 0.0, 0.0, 0.3581], ["Ga", 0.1667, 0.3333, 0.3581], ["Ga", 0.3333, 0.6667, 0.3581], ["Ga", 0.3333, 0.1667, 0.3581], ["Ga", 0.5, 0.5, 0.3581], ["Ga", 0.6667, 0.8333, 0.3581], ["Ga", 0.5, 0.0, 0.3581], ["Ga", 0.6667, 0.3333, 0.3581], ["Ga", 0.8333, 0.6667, 0.3581], ["Ga", 0.8333, 0.1667, 0.3581], ["N", 0.1667, 0.6667, 0.3451], ["N", 0.3333, 1.0, 0.3451], ["N", 0.1667, 0.1667, 0.3451], ["N", 0.3333, 0.5, 0.3451], ["N", 0.5, 0.8333, 0.3451], ["N", 0.5, 0.3333, 0.3451], ["N", 0.6667, 0.6667, 0.3451], ["N", 0.8333, 1.0, 0.3451], ["N", 0.6667, 0.1667, 0.3451], ["N", 0.8333, 0.5, 0.3451], ["N", 0.0, 0.8333, 0.3451], ["N", 1.0, 0.3333, 0.3451], ["H", 0.3333, 1.0, 0.3245], ["H", 0.1667, 0.1667, 0.3245], ["H", 0.3333, 0.5, 0.3245], ["H", 0.5, 0.8333, 0.3245], ["H", 0.6667, 0.6667, 0.3245], ["H", 0.6667, 0.1667, 0.3245], ["H", 0.8333, 0.5, 0.3245], ["H", 0.0, 0.8333, 0.3245], ["H", 1.0, 0.3333, 0.3245], ["Ga", 0.9987, 0.5014, 0.999], ["Ga", 0.1673, 0.8333, 0.0009], ["Ga", 0.9999, 0.9989, 0.9993], ["Ga", 0.1652, 0.3369, 0.0014], ["Ga", 0.3313, 0.6676, 0.9963], ["Ga", 0.3333, 0.168, 0.0013], ["Ga", 0.5013, 0.5033, 0.0016], ["Ga", 0.6674, 0.835, 0.9988], ["Ga", 0.5005, 0.0014, 0.9995], ["Ga", 0.6665, 0.3339, 0.9987], ["Ga", 0.8316, 0.666, 0.0016], ["Ga", 0.8363, 0.1686, 0.0002], ["N", 0.1667, 0.666, 0.0123], ["N", 0.3344, 0.0012, 0.013], ["N", 0.1649, 0.1674, 0.0129], ["N", 0.3335, 0.5047, 0.0129], ["N", 0.4994, 0.8333, 0.0115], ["N", 0.5014, 0.3346, 0.0132], ["N", 0.6671, 0.671, 0.0135], ["N", 0.8335, 0.0002, 0.0125], ["N", 0.6676, 0.1672, 0.0124], ["N", 0.8324, 0.4989, 0.013], ["N", 0.0008, 0.8338, 0.0134], ["N", 0.9987, 0.3361, 0.0132], ["Ga", 0.167, 0.666, 0.052], ["Ga", 0.3338, 0.0001, 0.0526], ["Ga", 0.166, 0.1665, 0.0525], ["Ga", 0.3334, 0.5016, 0.0523], ["Ga", 0.4995, 0.8327, 0.0516], ["Ga", 0.5009, 0.3336, 0.0526], ["Ga", 0.6668, 0.6678, 0.0528], ["Ga", 0.8332, 0.9997, 0.0522], ["Ga", 0.6667, 0.1669, 0.0521], ["Ga", 0.8333, 0.4993, 0.0524], ["Ga", 0.0003, 0.8337, 0.0527], ["Ga", 0.9996, 0.334, 0.0526], ["N", 0.0, 0.5, 0.0656], ["N", 0.1667, 0.8333, 0.0656], ["N", 0.0, 0.0, 0.0656], ["N", 0.1667, 0.3333, 0.0656], ["N", 0.3333, 0.6667, 0.0656], ["N", 0.3333, 0.1667, 0.0656], ["N", 0.5, 0.5, 0.0656], ["N", 0.6667, 0.8333, 0.0656], ["N", 0.5, 0.0, 0.0656], ["N", 0.6667, 0.3333, 0.0656], ["N", 0.8333, 0.6667, 0.0656], ["N", 0.8333, 0.1667, 0.0656], ["Ga", 0.0, 0.5, 0.1053], ["Ga", 0.1667, 0.8333, 0.1053], ["Ga", 0.0, 0.0, 0.1053], ["Ga", 0.1667, 0.3333, 0.1053], ["Ga", 0.3333, 0.6667, 0.1053], ["Ga", 0.3333, 0.1667, 0.1053], ["Ga", 0.5, 0.5, 0.1053], ["Ga", 0.6667, 0.8333, 0.1053], ["Ga", 0.5, 0.0, 0.1053], ["Ga", 0.6667, 0.3333, 0.1053], ["Ga", 0.8333, 0.6667, 0.1053], ["Ga", 0.8333, 0.1667, 0.1053], ["N", 0.1667, 0.6667, 0.1183], ["N", 0.3333, 1.0, 0.1183], ["N", 0.1667, 0.1667, 0.1183], ["N", 0.3333, 0.5, 0.1183], ["N", 0.5, 0.8333, 0.1183], ["N", 0.5, 0.3333, 0.1183], ["N", 0.6667, 0.6667, 0.1183], ["N", 0.8333, 1.0, 0.1183], ["N", 0.6667, 0.1667, 0.1183], ["N", 0.8333, 0.5, 0.1183], ["N", 0.0, 0.8333, 0.1183], ["N", 1.0, 0.3333, 0.1183], ["Ga", 0.1667, 0.6667, 0.1579], ["Ga", 0.3333, 1.0, 0.1579], ["Ga", 0.1667, 0.1667, 0.1579], ["Ga", 0.3333, 0.5, 0.1579], ["Ga", 0.5, 0.8333, 0.1579], ["Ga", 0.5, 0.3333, 0.1579], ["Ga", 0.6667, 0.6667, 0.1579], ["Ga", 0.8333, 1.0, 0.1579], ["Ga", 0.6667, 0.1667, 0.1579], ["Ga", 0.8333, 0.5, 0.1579], ["Ga", 0.0, 0.8333, 0.1579], ["Ga", 1.0, 0.3333, 0.1579], ["N", 0.0, 0.5, 0.1709], ["N", 0.1667, 0.8333, 0.1709], ["N", 0.0, 0.0, 0.1709], ["N", 0.1667, 0.3333, 0.1709], ["N", 0.3333, 0.6667, 0.1709], ["N", 0.3333, 0.1667, 0.1709], ["N", 0.5, 0.5, 0.1709], ["N", 0.6667, 0.8333, 0.1709], ["N", 0.5, 0.0, 0.1709], ["N", 0.6667, 0.3333, 0.1709], ["N", 0.8333, 0.6667, 0.1709], ["N", 0.8333, 0.1667, 0.1709], ["Ga", 0.0, 0.5, 0.2106], ["Ga", 0.1667, 0.8333, 0.2106], ["Ga", 0.0, 0.0, 0.2106], ["Ga", 0.1667, 0.3333, 0.2106], ["Ga", 0.3333, 0.6667, 0.2106], ["Ga", 0.3333, 0.1667, 0.2106], ["Ga", 0.5, 0.5, 0.2106], ["Ga", 0.6667, 0.8333, 0.2106], ["Ga", 0.5, 0.0, 0.2106], ["Ga", 0.6667, 0.3333, 0.2106], ["Ga", 0.8333, 0.6667, 0.2106], ["Ga", 0.8333, 0.1667, 0.2106], ["N", 0.1667, 0.6667, 0.2235], ["N", 0.3333, 1.0, 0.2235], ["N", 0.1667, 0.1667, 0.2235], ["N", 0.3333, 0.5, 0.2235], ["N", 0.5, 0.8333, 0.2235], ["N", 0.5, 0.3333, 0.2235], ["N", 0.6667, 0.6667, 0.2235], ["N", 0.8333, 1.0, 0.2235], ["N", 0.6667, 0.1667, 0.2235], ["N", 0.8333, 0.5, 0.2235], ["N", 0.0, 0.8333, 0.2235], ["N", 1.0, 0.3333, 0.2235], ["H", 0.3333, 1.0, 0.2442], ["H", 0.1667, 0.1667, 0.2442], ["H", 0.3333, 0.5, 0.2442], ["H", 0.5, 0.8333, 0.2442], ["H", 0.6667, 0.6667, 0.2442], ["H", 0.6667, 0.1667, 0.2442], ["H", 0.8333, 0.5, 0.2442], ["H", 0.0, 0.8333, 0.2442], ["H", 1.0, 0.3333, 0.2442], ["O", 0.864, 0.1197, 0.752], ["In", 0.1675, 0.6631, 0.6296], ["Zn", 0.87, 0.7328, 0.8944], ["Zn", 0.8333, 0.0011, 0.6256], ["O", 0.6794, 0.5105, 0.6535], ["O", 0.5284, 0.6164, 0.8045], ["Zn", 0.6546, 0.6591, 0.9453], ["In", 0.3039, 0.5605, 0.8965], ["In", 0.3394, 0.4978, 0.6311], ["O", 0.1704, 0.4983, 0.6531], ["O", 0.8853, 0.4033, 0.76], ["O", 0.4089, 0.1559, 0.8145], ["O", 0.4978, 0.506, 0.6055], ["Zn", 0.6824, 0.1709, 0.9451], ["In", 0.5391, 0.2868, 0.7845], ["Zn", 0.4144, 0.5163, 0.8359], ["In", 0.9608, 0.6137, 0.7358], ["O", 0.1669, 0.8383, 0.9631], ["O", 0.5033, 0.6813, 0.9092], ["In", 0.5011, 0.8374, 0.9353], ["Zn", 0.695, 0.5244, 0.843], ["O", 0.0017, 0.4948, 0.6065], ["In", 0.9927, 0.3237, 0.6325], ["O", 0.8247, 0.7986, 0.6557], ["O", 0.7158, 0.4708, 0.8057], ["O", 0.0375, 0.1853, 0.9165], ["O", 0.8212, 0.3343, 0.9131], ["O", 0.3451, 0.862, 0.9137], ["In", 0.548, 0.8114, 0.7866], ["In", 0.3241, 0.0061, 0.9414], ["O", 0.1589, 0.3323, 0.7579], ["Zn", 0.7174, 0.1441, 0.8859], ["Zn", 0.664, 0.1716, 0.6236], ["In", 0.7, 0.1629, 0.7517], ["O", 0.7021, 0.5757, 0.9146], ["Zn", 0.9907, 0.8175, 0.9476], ["In", 0.5599, 0.0602, 0.6848], ["O", 0.9027, 0.2193, 0.8685], ["O", 0.4892, 0.2997, 0.7003], ["O", 0.4966, 0.1511, 0.7512], ["O", 0.9972, 0.5025, 0.961], ["O", 0.9912, 0.6932, 0.9196], ["O", 0.572, 0.9352, 0.7484], ["O", 0.9699, 0.1405, 0.6514], ["In", 0.1572, 0.1527, 0.6326], ["O", 0.088, 0.0429, 0.7976], ["O", 0.2054, 0.8182, 0.7589], ["In", 0.8534, 0.0064, 0.9367], ["O", 0.3228, 0.8322, 0.653], ["O", 0.5054, 0.9911, 0.6065], ["O", 0.0034, 0.6742, 0.6526], ["Zn", 0.8913, 0.1435, 0.6887], ["Zn", 0.9441, 0.4183, 0.882], ["In", 0.0866, 0.3401, 0.8427], ["In", 0.8299, 0.4944, 0.6289], ["O", 0.3369, 0.6671, 0.607], ["O", 0.84, 0.6668, 0.6055], ["Zn", 0.9425, 0.077, 0.8813], ["O", 0.7806, 0.5205, 0.7089], ["Zn", 0.2671, 0.7566, 0.7953], ["In", 0.6714, 0.8077, 0.681], ["O", 0.6809, 0.0292, 0.9185], ["Zn", 0.5053, 0.8331, 0.6304], ["O", 0.8738, 0.9068, 0.9009], ["In", 0.8599, 0.3787, 0.8037], ["O", 0.6744, 0.8425, 0.6071], ["O", 0.6757, 0.3279, 0.9614], ["O", 0.1689, 0.3512, 0.9642], ["O", 0.3191, 0.155, 0.6065], ["O", 0.8338, 0.3385, 0.6543], ["O", 0.3254, 0.6872, 0.959], ["Zn", 0.2112, 0.2792, 0.7212], ["O", 0.3313, 0.1706, 0.9636], ["Zn", 0.012, 0.962, 0.7117], ["O", 0.3154, 0.3242, 0.6533], ["O", 0.5571, 0.0936, 0.8638], ["O", 0.0441, 0.522, 0.7107], ["O", 0.3453, 0.4703, 0.7127], ["In", 0.8196, 0.5003, 0.9376], ["O", 0.9651, 0.4695, 0.8427], ["O", 0.5122, 0.6741, 0.6518], ["O", 0.3007, 0.0863, 0.9043], ["O", 0.1811, 0.0963, 0.7274], ["In", 0.2425, 0.1654, 0.8271], ["O", 0.6736, 0.3331, 0.6055], ["O", 0.3395, 0.6594, 0.7745], ["O", 0.7398, 0.1928, 0.7067], ["Zn", 0.4025, 0.0076, 0.8863], ["O", 0.1328, 0.7828, 0.815], ["Zn", 0.0076, 0.6631, 0.8402], ["O", 0.1596, 0.3271, 0.6073], ["In", 0.3335, 0.3429, 0.9473], ["O", 0.9954, 0.99, 0.6072], ["In", 0.3444, 0.4771, 0.7763], ["In", 0.6681, 0.6628, 0.6268], ["In", 0.0122, 0.3411, 0.938], ["In", 0.0116, 0.1611, 0.7804], ["Zn", 0.7424, 0.9072, 0.7395], ["In", 0.7025, 0.631, 0.782], ["Zn", 0.5375, 0.5148, 0.8946], ["O", 0.648, 0.7065, 0.7171], ["Zn", 0.1931, 0.4817, 0.6926], ["Zn", 0.8431, 0.3933, 0.6929], ["O", 0.8204, 0.6595, 0.9645], ["O", 0.3701, 0.967, 0.7058], ["Zn", 0.1551, 0.6752, 0.9384], ["O", 0.8256, 0.1642, 0.6068], ["O", 0.3385, 0.3865, 0.9068], ["O", 0.6692, 0.8346, 0.9599], ["O", 0.1697, 0.9849, 0.653], ["In", 0.0842, 0.8702, 0.7821], ["O", 0.0548, 0.2894, 0.7046], ["O", 0.2647, 0.5207, 0.8558], ["Zn", 0.3902, 0.918, 0.7452], ["O", 0.1636, 0.8262, 0.6055], ["Zn", 0.5285, 0.07, 0.8252], ["O", 0.0176, 0.7916, 0.7062], ["O", 0.1091, 0.51, 0.9087], ["O", 0.9038, 0.7032, 0.7664], ["O", 0.1294, 0.172, 0.8595], ["O", 0.5156, 0.1479, 0.6514], ["O", 0.8496, 0.1712, 0.9623], ["Zn", 0.013, 0.3614, 0.7382], ["In", 0.5494, 0.4929, 0.7173], ["O", 0.8612, 0.6651, 0.8581], ["O", 0.5026, 0.5072, 0.9645], ["Zn", 0.9989, 0.8318, 0.629], ["Zn", 0.3701, 0.1389, 0.722], ["O", 0.6685, 0.1979, 0.7956], ["O", 0.5202, 0.4608, 0.8578], ["O", 0.4533, 0.8885, 0.8104], ["O", 0.6442, 0.9637, 0.6615], ["Zn", 0.8511, 0.6644, 0.6802], ["In", 0.1863, 0.8462, 0.6813], ["Zn", 0.206, 0.1883, 0.8972], ["O", 0.2663, 0.3542, 0.8129], ["In", 0.3375, 0.9989, 0.6266], ["O", 0.8458, 0.9655, 0.7048], ["O", 0.9675, 0.269, 0.8085], ["O", 0.5243, 0.4501, 0.7614], ["In", 0.4971, 0.3234, 0.6585], ["O", 0.5014, 0.0107, 0.9614], ["O", 0.7396, 0.834, 0.7755], ["O", 0.9875, 0.976, 0.9622]]}, "definitions": "The barrier for holes is the channel's valence edge less the insulator's, and that for electrons is the insulator's conduction edge less the channel's. By our own rule, the glass's valence edge passes over one filled level for every 20 anions, which in oxides usually puts it 0.2 to 0.7 eV under the highest, and with nitrogen can put it further. Its conduction edge passes over up to as many empty levels that are spread over fewer than ten atoms.", "run_times": ["r²SCAN and HSE06 on the channel's crystal (4 atoms): 11 s on 16 vCPUs (Intel Xeon).", "melt, quench and vibrations of the glass with PET-MAD, 6 runs (126 atoms): 2,170 to 3,081 s each on 4 vCPUs (AMD EPYC).", "r²SCAN relaxation of the glass in the DFT code, 6 runs (126 atoms): 197 to 872 s each on 16 vCPUs (AMD EPYC).", "levels of the glass in the DFT code, once with HSE06 and twice with dielectric-dependent PBE0, 6 runs (126 atoms): 428 to 896 s each on 16 vCPUs (AMD EPYC, Intel Xeon).", "melt and quench of the insulator on the channel with PET-MAD, 10 runs (312 atoms): 725 to 1,678 s each on 16 vCPUs (AMD EPYC, Intel Xeon).", "r²SCAN relaxation of the stack in the DFT code, 10 runs (402 atoms): 415 to 850 s each on 16 vCPUs (AMD EPYC, Intel Xeon)."]}